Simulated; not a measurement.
{"formula": "Ba2HgTeO6", "space_group": "C2/m", "property": "effective masses", "method": {"name": "r²SCAN without spin–orbit coupling or phonons, as the bare bands' conductivity masses, averaged over each edge's carriers at 300 K", "program": "The DFT code and BoltzTraP2 26.3.1", "known_error": "In our tests against HSE06 with spin–orbit coupling, r²SCAN's mean masses were 8% off for the electrons of 12 semiconductors and 13% off for the holes of nine, which were mostly too light."}, "notes": ["A carrier's mass is the harmonic mean over directions.", "The distance to the next band is the least at one k-point, among the states within 0.1 eV of the edge.", "Spin–orbit coupling on its heavy atoms can change the masses markedly.", "Coordinates of k are in the reciprocal axes of the conventional cell.", "The remaining notes are on the crystal's structure and ground state.", "The gap in r²SCAN is typically 20 to 30% too narrow, by our tests."], "structure": {"cell": {"a": 10.149, "b": 6.089, "c": 6.243, "beta": 127.38}, "sites": [["Ba", "4i", 0.2494, 0, 0.7503], ["Hg", "2a", 0, 0, 0], ["Te", "2d", 0, 0.5, 0.5], ["O", "4i", 0.2618, 0, 0.1935], ["O", "8j", 0.0332, 0.2774, 0.3185]], "relaxed_in": "r²SCAN", "starting_structure": "a calculated one, made by putting other elements into a structure from the Materials Project or the Crystallography Open Database and relaxing it with the learned potential PET-OMat"}, "values": {"electron_mass_mₑ": 0.54, "electron_masses_by_direction_mₑ": {"at 19° from the normal to the bc plane": 0.45, "along b": 0.57, "at 19° from c": 0.66}, "electron_density_of_states_mass_mₑ": 0.56, "effective_density_of_conduction_states_at_300_K_per_cm3": 1e+19, "conduction_bottom_at": "Γ", "distance_to_the_next_conduction_band_eV": 3.72, "hole_mass_mₑ": 1.3, "hole_masses_by_direction_mₑ": {"at 8° from a": 0.95, "along b": 1.4, "at 8° from the normal to the ab plane": 1.6}, "hole_density_of_states_mass_mₑ": 2.1, "effective_density_of_valence_states_at_300_K_per_cm3": 7.6e+19, "valence_top_at": "zone-boundary point k = (0.5, 0.5, −0.5)", "distance_to_the_next_valence_band_eV": 0.27}, "ground_state": {"method": "r²SCAN", "program": "dft", "energy_above_hull_meV_per_atom": 0, "magnetic_order": "none"}, "run_times": {"this_property": ["r²SCAN single point with band energies (10 atoms, 4×4×4 k-mesh, bands at 100 k-points): 13 s on 4 vCPUs (AMD EPYC).", "r²SCAN single point with band energies, 4 runs (10 atoms, 4×4×4 k-mesh): from 4 s (bands at 264 k-points) to 13 s (bands at 320 k-points) on 16 vCPUs, summing to 28 s.", "BoltzTraP2, band interpolation and Boltzmann transport (10 atoms, 4 bands, 618 irreducible k-points): 7 s on 4 vCPUs (AMD EPYC).", "Together these used 8.8 vCPU-minutes."]}}